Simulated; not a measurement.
{"property": "formation energy and charge levels of a defect in a 2D semiconductor or insulator", "host": "monolayer WSe₂ (2H)", "formula": "WSe2", "defect": "the atoms of CH on a site of Se", "symbol": "CH_Se", "series": ["Groups on a site of Se, in monolayer WSe₂, with what is put in changing", "Monolayers with CH on the site of an anion, with the host changing", "CH_Se in monolayer WSe₂, with the biaxial strain changing"], "method": "Plane-wave PAW DFT in our DFT code, on a free-standing monolayer that repeats only in its plane, with no symmetry and no vibrations. r²SCAN+rVV10 made 76 rough relaxations in a cell of 48 sites at one k-point, from different sites, remade bonds, random moves and net spins, and from the lowest neutral shapes among 120 relaxations in the learned potential PET-MAD and in another. r²SCAN+rVV10 relaxed the lowest few at each charge in the main cell of 108 sites at Γ, and HSE06, which has no dispersion here, relaxed the lowest few of those, and each charge's shape at the next. r²SCAN+rVV10 also tried HSE06's lowest. rev-vdW-DF2 relaxed only r²SCAN+rVV10's lowest, or failing that HSE06's. Each of these three functionals has its own lattice, which is held. Forces were brought under 0.025 eV/Å. The charges from −2 to +2 were tried. The screened hybrid is a single point on HSE06's structure. It is r²SCAN with a share of exact exchange that follows the sheet's calculated screening, from 6% at short range to 100% at long range. Spin–orbit coupling is only in the values that name it, which are single points with any moment along the normal. Each listed charge's lowest state in the main cell was tested by our DFT code's search for lower electronic states. A charged cell is corrected to a lone defect by our own form of the dielectric-slab correction (after Komsa and others, Phys. Rev. X 4, 031044), with r²SCAN+rVV10's static polarisabilities and the far atoms' potentials. The large cell has 243 sites.", "lab_check_and_known_error": "This kind missed its lab check for levels, sites and ionisation energies, and passed it for the type of doping. The levels were measured by tunnelling in Mo and W dichalcogenides on substrates, while these sheets are free, and are themselves uncertain by 0.1 to 0.35 eV. With spin–orbit shifts added, HSE06's one-electron levels missed 21 measured depths by 0.30 eV on average (14% of the gap, against a mark of 10%), mostly by being shallower, and ordered 87% of clearly different pairs rightly. Its charge transition levels missed 12 by 0.29 eV (15%), the screened hybrid's by 0.27 (14%), and both ordered only 55% rightly. HSE06 had the measured type of doping in 24 of 26 cases, and the site, shape or spin in 10 of 14, some of them measured on thicker crystals, and two hosts' ionisation energies missed by 3% on average. Before doubtful measurements were set aside those were 25 of 29, 10 of 15 and, for three hosts, 6%. No formation energy was checked against a measurement. In r²SCAN+rVV10, and mostly in Mo and W dichalcogenides, a cell about twice as large moved formation energies and levels by 0.02 eV on average (under 1% of the mean energy or gap), though a shallow carrier's can move by 0.2. In that functional VASP repeated 49 formation energies to 0.02 eV on average (0.7% of their mean size), and 99 levels to under 0.01 eV (0.3% of the gap). In 59 cases from across this kind, a search with three times the starts found an HSE06 state that was over 0.1 eV lower (4% of a typical gap) at 10 of 195 charges, by up to 0.85 eV, though at none in a Mo or W dichalcogenide.", "definitions": "A defect counts as named while its guests stay near their sites and no other atom leaves its own by most of a bond. Other defects of the same atoms, such as swaps, weren't searched in full. Charge transition levels are thermodynamic, between the lowest shapes and spins found at each charge, and include the weakly screened energy of charging a sheet in vacuum. Of the band gaps, only the screened hybrid's and G₀W₀'s have that energy too, so a level just beyond another method's edge (a negative depth) can be inside a free sheet's gap. The screened hybrid's depths can be a few tenths of an eV too large, as its gap is mostly wider than G₀W₀'s and lacks spin–orbit coupling. A substrate or a dielectric would narrow the gap, and make donors and acceptors shallower. A carrier spreads over the cell if its mean weight on the outer half of the atoms is over 60% of that on all. A charge that is only such a carrier isn't counted, and a method that doesn't hold a charge has no value for its levels. A defect that is positive at mid-gap acts as a donor, and one that is negative as an acceptor, while a neutral one may still be a deep trap. There two charges are given where a level lies within 0.1 eV, and a neutral defect's spread carrier counts as given up. The screening length is 2π times the in-plane polarisability. One-electron levels are Kohn–Sham eigenvalues above that method's valence band, aligned by the far atoms with no charge correction. They're among the ten bands on either side of the last filled one, less those that spread over the cell. Without spin or spin–orbit coupling each holds two electrons. HSE06's solid reservoirs have r²SCAN+rVV10's cells, which are scaled to its own minimum unless they hold layers, chains or molecules. In a limit that is rich in one of the host's elements, the monolayer sets the other's, and no further compound is considered. A method in which the monolayer is unstable against its elements has no such limits. Heights count from the bent sheet, and nearest atoms are in Å from the defect's middle, with z along the normal. Moments are Hirshfeld's. A small v is a vacancy.", "notes": ["At the charge +2, r²SCAN+rVV10 didn't hold a further hole at the defect.", "At the charge +1, HSE06 didn't hold a further hole at the defect.", "At the charge -2, r²SCAN+rVV10 didn't hold a further electron at the defect."], "host_values": {"lattice_constants_Å": {"HSE06": [3.287], "r²SCAN+rVV10": [3.299], "rev-vdW-DF2": [3.304]}, "bonds_in_HSE06_Å": {"W–Se": [2.52]}, "band_gap_eV": {"HSE06": 2.08, "screened hybrid": 2.58, "r²SCAN+rVV10": 1.7, "rev-vdW-DF2": 1.6, "r²SCAN+rVV10 with spin–orbit coupling": 1.41, "G₀W₀ from r²SCAN, on HSE06's structure": 2.35}, "valence_band_from_the_vacuum_eV": {"HSE06": -5.47, "screened hybrid": -5.77, "r²SCAN+rVV10": -5.34, "rev-vdW-DF2": -5.31, "r²SCAN+rVV10 with spin–orbit coupling": -5.09}, "static_screening_length_in_r²SCAN+rVV10_Å": 44.1, "formation_energy_eV_per_formula_unit": {"HSE06": -1.94, "r²SCAN+rVV10": -1.62, "rev-vdW-DF2": -1.48}}, "formation_energy_when_neutral_eV": {"caution": "Some of these results are doubtful; see the notes after them.", "from graphite, H₂ gas and solid Se (P3_121)": {"HSE06": 2.27, "r²SCAN+rVV10": 2.05, "rev-vdW-DF2": 1.93, "r²SCAN+rVV10 in the large cell": 2.1}, "on the two limits": "They are lower bounds, since a guest's own compounds with the host's elements may form first, which can raise them by several eV.", "W-rich, with C from graphite and H from H₂ gas": {"HSE06": 1.3, "r²SCAN+rVV10": 1.24, "rev-vdW-DF2": 1.19}, "Se-rich, with C from graphite and H from H₂ gas": {"HSE06": 2.27, "r²SCAN+rVV10": 2.05, "rev-vdW-DF2": 1.93}, "notes_on_the_results": {"caution": ["A carrier spreads over the cell, so this value depends on the cell's size. In r²SCAN+rVV10 it moves by +0.15 eV from Γ to the zone's boundary."]}}, "charge_with_the_Fermi_level_at_mid_gap": {"HSE06": "-1", "screened hybrid": "-1", "r²SCAN+rVV10": "-1", "rev-vdW-DF2": "-1"}, "charges_stable_within_the_gap": {"HSE06": [0, -1], "screened hybrid": [0, -1]}, "charge_transition_levels": [{"transition": "(0/-1)", "caution": "Some of these results are doubtful; see the notes after them.", "from_the_vacuum_eV": {"HSE06": -4.98, "screened hybrid": -4.98, "r²SCAN+rVV10": -4.91, "rev-vdW-DF2": -4.9, "r²SCAN+rVV10 with spin–orbit coupling": -4.69, "r²SCAN+rVV10 in the large cell": -4.96}, "above_the_valence_band_eV": {"HSE06": 0.49, "screened hybrid": 0.79, "r²SCAN+rVV10": 0.43, "rev-vdW-DF2": 0.42, "r²SCAN+rVV10 with spin–orbit coupling": 0.39, "r²SCAN+rVV10 in the large cell": 0.38}, "below_the_conduction_band_eV": {"HSE06": 1.59, "screened hybrid": 1.79, "r²SCAN+rVV10": 1.27, "rev-vdW-DF2": 1.18, "r²SCAN+rVV10 with spin–orbit coupling": 1.02, "r²SCAN+rVV10 in the large cell": 1.32}, "notes_on_the_results": {"caution": ["A carrier spreads over the cell, so this is a shallow, band-like level whose depth is mostly set by the cell's size, above all in the screened hybrid. In r²SCAN+rVV10 it moves by -0.16 eV from Γ to the zone's boundary."]}}], "agreement_of_the_methods": "HSE06, r²SCAN+rVV10 and rev-vdW-DF2 agree on the sign of the formation energy from the elements, and span 0.34 eV, or 15% of the largest. HSE06, screened hybrid, r²SCAN+rVV10 and rev-vdW-DF2 agree on its charge at mid-gap. From the vacuum, the 4 functionals' (0/-1) levels span 0.08 eV, or 4% of HSE06's gap.", "states": [{"charge": 0, "method": "HSE06", "net_spin_μB": 1, "structure": "One C lies 0.60 Å inwards from a site of Se, with 1 H at 1.09 Å and 3 W at 2.12 (×2) and 2.13 Å. One H lies 0.49 Å outwards from a site of Se, with 1 C at 1.09 Å.", "largest_moments_μB": ["W 0.08", "W 0.07", "W 0.07", "W 0.05"], "Bader_charges_e": ["C -1.02", "H +0.04"], "holes_spread_over_the_cell": 1, "one_electron_levels_in_the_gap_eV": {"HSE06": [], "r²SCAN+rVV10 with spin–orbit coupling": []}, "nearest_atoms": ["C 0.00 0.00 0.99", "H 0.00 0.00 2.07", "W 1.55 0.93 -0.11", "W -0.04 -1.81 -0.11", "W -1.58 0.90 -0.12", "Se -0.01 0.00 -1.88", "Se 1.58 -2.76 1.59", "Se -1.61 2.77 1.59", "Se 3.19 0.01 1.59", "Se -3.21 0.01 1.59", "Se 1.59 2.78 1.60", "Se -1.61 -2.77 1.60"]}, {"charge": -1, "method": "HSE06", "net_spin_μB": 0, "structure": "One C lies 0.60 Å inwards from a site of Se, with 1 H at 1.09 Å and 3 W at 2.12 Å. One H lies 0.49 Å outwards from a site of Se, with 1 C at 1.09 Å.", "Bader_charges_e": ["C -1.02", "H +0.03"], "one_electron_levels_in_the_gap_eV": {"HSE06": [], "r²SCAN+rVV10 with spin–orbit coupling": []}, "charge_correction_eV": 0.75, "nearest_atoms": ["C 0.00 0.00 0.98", "H 0.00 0.00 2.07", "W 1.57 0.90 -0.12", "W 0.00 -1.81 -0.12", "W -1.56 0.90 -0.12", "Se 0.00 0.00 -1.88", "Se 1.60 -2.77 1.59", "Se 3.20 0.00 1.59", "Se 1.60 2.77 1.59", "Se -1.59 -2.77 1.59", "Se -1.60 2.77 1.59", "Se -3.20 0.00 1.59"]}], "lowest_neutral_shapes_of_the_search": [{"method": "r²SCAN+rVV10, roughly, in the small cell", "above_the_lowest_eV": 0.0, "net_spin_μB": 1, "structure": "One C lies 0.59 Å inwards from a site of Se, with 1 H at 1.09 Å and 3 W at 2.11 and 2.13 (×2) Å. One H lies 0.50 Å outwards from a site of Se, with 1 C at 1.09 Å."}, {"method": "r²SCAN+rVV10, roughly, in the small cell", "above_the_lowest_eV": 1.54, "net_spin_μB": 1, "structure": "One C lies 0.72 Å inwards from a site of Se, with 3 W at 2.03 and 2.05 (×2) Å. One H lies 0.11 Å from the sheet's middle plane, in a hollow, with 3 W at 1.89 Å."}, {"method": "r²SCAN+rVV10, roughly, in the small cell", "above_the_lowest_eV": 2.47, "net_spin_μB": 1, "structure": "One C lies 0.72 Å inwards from a site of Se, with 3 W at 2.02 (×2) and 2.04 Å. One H lies 1.33 Å beyond the sheet's outer plane of atoms, in line with a site of Se along the normal, with 1 Se at 1.49 Å."}], "run_times": ["r²SCAN+rVV10 single point in our DFT code (48 atoms): 18 s on 4 vCPUs (AMD EPYC).", "r²SCAN+rVV10 rough relaxations of the search, up to eight in turn, in our DFT code, 14 runs (49 atoms): 74 to 2,912 s each on 4 vCPUs (AMD EPYC, Intel Xeon).", "relaxations with a learned potential, and not DFT (49 atoms): 13 s on one shared H100.", "relaxations with the learned potential PET-MAD, and not DFT (49 atoms): 129 s on 16 vCPUs (AMD EPYC).", "r²SCAN+rVV10 single point in our DFT code, 4 runs (108 to 109 atoms): 47 to 115 s each on 16 vCPUs (AMD EPYC).", "r²SCAN+rVV10 relaxation in our DFT code, 6 runs (109 atoms): 65 to 607 s each on 16 vCPUs (AMD EPYC, Intel Xeon).", "HSE06 single point in our DFT code (108 atoms): 17 s on one H200.", "HSE06 relaxation in our DFT code (109 atoms): 28 s on one H200.", "HSE06 relaxation in our DFT code, 2 runs (109 atoms): 16 to 18 s each on one H100.", "HSE06 search for a lower electronic state in our DFT code (109 atoms): 72 s on one H100.", "r²SCAN+rVV10 search for a lower electronic state in our DFT code, 2 runs (109 atoms): 346 to 531 s each on 16 vCPUs (AMD EPYC).", "screened hybrid single point in our DFT code (108 atoms): 36 s on one H200.", "screened hybrid single point with a search for a lower electronic state in our DFT code, 2 runs (109 atoms): 59 to 167 s each on one H200.", "rev-vdW-DF2 single point in our DFT code (108 atoms): 42 s on 16 vCPUs (AMD EPYC).", "rev-vdW-DF2 relaxation with a search for a lower electronic state in our DFT code, 2 runs (109 atoms): 74 to 218 s each on 16 vCPUs (AMD EPYC).", "r²SCAN+rVV10 spin–orbit single point in our DFT code (108 atoms): 15 s on one H200.", "r²SCAN+rVV10 spin–orbit single point with a search for a lower electronic state in our DFT code (109 atoms): 55 s on one H100.", "r²SCAN+rVV10 single point in our DFT code (243 atoms): 18 s on one H200.", "r²SCAN+rVV10 relaxation in our DFT code, 2 runs (244 atoms): 25 to 44 s each on one H200.", "HSE06 search for a lower electronic state in our DFT code (109 atoms): 75 s on one H200.", "r²SCAN+rVV10 spin–orbit single point with a search for a lower electronic state in our DFT code (109 atoms): 27 s on one H200."]}